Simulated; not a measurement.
{"formula": "Ba6PdS5", "space_group": "C2/m", "property": "lattice thermal conductivity", "of": {"temperature_K": 600}, "method": {"name": "the phonons' Boltzmann equation with three-phonon, four-phonon and isotope scattering, and wave-like tunnelling between branches, on forces from r²SCAN+rVV10", "program": "The DFT code, phono3py 4.13 and FourPhonon 1.3, with our own scripts for the force constants", "known_error": "In our test of r²SCAN near 300 K on 7 crystals with such strongly damped phonons, it was typically a factor of 1.4 from the measured value, and mostly too low."}, "notes": ["The crystal is taken as perfectly ordered, and any mixing of its elements on one kind of site, as in a solid solution, would usually lower the conductivity, and greatly if their masses differ widely.", "The conductivity is a mean over directions, for the perfect lattice as it is at 0 K, whether or not that survives to this temperature.", "The force constants were fitted to the forces in 118 randomly displaced supercells, with Born charges found by perturbation theory with r²SCAN.", "The strongest bonds set the cubic forces' share, which says little of a loosely held atom.", "The carriers' medians are weighted by the heat that each mode carries, and that of the free path needn't be the product of the other two. These medians follow whichever modes still carry the heat, so more scattering can raise them.", "Branches are counted from the lowest at each wavevector.", "The phonons' mesh has 810 wavevectors, and a listed mode's share of the heat is that of all its equivalent wavevectors together. The modes nearest Γ also stand for the longer waves that the mesh misses, so their shares, and those of the lowest frequencies, depend on the mesh.", "Tunnelling between branches is in the conductivity, and is left out of the shares of the heat and of the medians.", "This cell is nearly made up of copies of a smaller one, whose branches it folds together, so tunnelling's share isn't settled. In our test, on structures that a learned potential relaxed and with its forces, practically pure MgO, Si and AlN in cells of 16 to 64 atoms got 11 to 25% less conductivity than in their own cells, and up to 22% of it counted as tunnelling, against under 1%.", "An element's sites are numbered in the order in which the structure lists them.", "Wavevectors q are in the reciprocal axes of the conventional cell. After ≡ comes the shortest equivalent one.", "The remaining notes are on the crystal's structure and ground state.", "The gap in r²SCAN+rVV10 is typically 20 to 30% too narrow, by our tests."], "caution": "Some of these results are doubtful; see the notes after them.", "structure": {"cell": {"a": 7.839, "b": 13.577, "c": 7.838, "beta": 109.48}, "sites": [["Ba", "4i", 0.2517, 0, 0.7485], ["Ba", "8j", 0.2488, 0.3323, 0.7495], ["Pd", "2a", 0, 0, 0], ["S", "2d", 0, 0.5, 0.5], ["S", "4g", 0, 0.3335, 0], ["S", "4h", 0, 0.167, 0.5]], "relaxed_in": "r²SCAN+rVV10", "starting_structure": "a calculated one from the Alexandria database"}, "values": {"conductivity_W_per_m_K": 2.0, "conductivity_by_axis_W_per_m_K": {"a": 2.0, "b": 1.9, "c": 2.1}, "principal_conductivities_W_per_m_K": [1.9, 1.9, 2.1], "isotopically_pure_conductivity_W_per_m_K": 2.0, "conductivity_in_100_nm_grains_W_per_m_K": 1.3, "conductivity_by_axis_within_one_100_nm_grain_W_per_m_K": {"a": 1.4, "b": 1.3, "c": 1.4}, "frequency_below_which_heat_is_carried_in_100_nm_grains_cm-1": {"50%": 44, "90%": 95}, "percent_of_heat_by_the_lowest_three_branches_in_100_nm_grains": 72, "lattice_thermal_diffusivity_mm2_per_s": 1.6, "isochoric_heat_capacity_MJ_per_m3_K": 1.25, "heat_carriers": {"median_free_path_nm": 36, "median_speed_km_per_s": 1.9, "median_lifetime_ps": 18, "percent_of_heat_capacity_that_carries_half_the_heat": 0.86}, "frequency_below_which_heat_is_carried_cm-1": {"50%": 33, "90%": 75}, "percent_of_heat_by_frequency_cm-1": {"0 to 20": 27, "20 to 40": 32, "40 to 60": 24, "60 to 80": 8, "80 to 100": 3, "100 to 120": 4, "over 120": 2}, "percent_of_heat_by_branch": {"1": 40, "2": 19, "3": 22, "4": 2, "5": 2, "6": 2, "7 to 36": 13}, "modes_that_carry_the_most_heat": [{"branch": 3, "at": "q = (0, 0, 1/9)", "equivalent_wavevectors": 2, "frequency_cm-1": 19, "speed_km_per_s": 3.8, "lifetime_ps": 93, "percent_of_heat": 3.4}, {"branch": 3, "at": "q = (1/9, 0, 0)", "equivalent_wavevectors": 2, "frequency_cm-1": 19, "speed_km_per_s": 3.8, "lifetime_ps": 88, "percent_of_heat": 3.2}, {"branch": 1, "at": "q = (0, 1/5, 0)", "equivalent_wavevectors": 2, "frequency_cm-1": 9, "speed_km_per_s": 1.9, "lifetime_ps": 270, "percent_of_heat": 2.7}, {"branch": 1, "at": "q = (1/9, 1/5, 0)", "equivalent_wavevectors": 4, "frequency_cm-1": 14, "speed_km_per_s": 2.0, "lifetime_ps": 130, "percent_of_heat": 2.3}, {"branch": 1, "at": "q = (0, 1/5, 1/9)", "equivalent_wavevectors": 4, "frequency_cm-1": 14, "speed_km_per_s": 2.0, "lifetime_ps": 120, "percent_of_heat": 2.2}, {"branch": 2, "at": "q = (1/9, 0, −1/9)", "equivalent_wavevectors": 2, "frequency_cm-1": 11, "speed_km_per_s": 1.9, "lifetime_ps": 200, "percent_of_heat": 2.0}, {"branch": 1, "at": "q = (1/9, 0, −1/9)", "equivalent_wavevectors": 2, "frequency_cm-1": 11, "speed_km_per_s": 1.9, "lifetime_ps": 170, "percent_of_heat": 1.6}, {"branch": 3, "at": "q = (0, 1/5, 0)", "equivalent_wavevectors": 2, "frequency_cm-1": 20, "speed_km_per_s": 3.9, "lifetime_ps": 38, "percent_of_heat": 1.6}], "heat_capacity_weighted_anharmonic_linewidth_percent_of_frequency": 4.9, "that_linewidth_without_four_phonon_scattering_percent": 3.2, "cubic_forces_at_classical_thermal_displacements_percent_of_harmonic": 29, "four_phonon_percent_of_heat_carrying_phonons_scattering": 12, "tunnelling_percent_of_conductivity": null}, "ground_state": {"method": "r²SCAN+rVV10", "program": "dft", "energy_above_hull_meV_per_atom": 41, "magnetic_order": "none"}, "notes_on_the_results": {"notes": ["The direction of the lowest principal value lies along b.", "The conductivity would be 14% higher without four-phonon scattering, and 1% higher in the relaxation-time approximation.", "Our own correction for the longest sound waves, which phono3py's mesh samples poorly, gives 11% of the conductivity.", "The grains' walls are taken to scatter every phonon. The conductivity in grains includes 0.21 W/(m K) of tunnelling, which was calculated again with the walls' scattering added to the modes' widths. The values by axis within one grain include tunnelling.", "Tunnelling isn't calculated again for the mean values without four-phonon scattering and with one isotope of each element, but is held at 0.21 W/(m K).", "By the fitted force constants, the lowest optical mode at Γ is 65 cm⁻¹, with 53% of its kinetic energy on Pd and 45% on Ba (31% on Ba1 and 14% on Ba2); and the lowest mode of the waves that double the cell, at the zone-boundary point q = (1, 0, 0) ≡ (0, 1, 0), is 44 cm⁻¹, with 63% of its kinetic energy on Ba (45% on Ba1 and 17% on Ba2) and 30% on Pd. A mode can be low because its atoms are heavy, so these shares needn't show which atom is held most loosely.", "At 600 K its phonons are strongly damped. Heat then also shifts their frequencies, which is left out, and can change the value by a third or more.", "A separate calculation of its harmonic spectrum, by frozen waves, found no imaginary mode at its own wavevectors."]}, "run_times": {"this_property": ["Drawing of randomly displaced supercells: 1 s on 4 vCPUs (AMD EPYC).", "r²SCAN+rVV10 single point, 122 runs: from 7 s (36 atoms, 6 k-points) to 33 s (60 atoms, 12 k-points) on 16 vCPUs (AMD EPYC), summing to 34 min.", "r²SCAN DFPT permittivity and Born charges with their ground state (12 atoms, 36 k-points, further k-points of its own for the field's response): 46 s on 16 vCPUs (AMD EPYC).", "phono3py and FourPhonon, phonon Boltzmann transport with three-phonon scattering and randomly sampled four-phonon processes, after a fit of force constants to given forces (12 atoms, 810 three-phonon q-points): 7.3 min on 16 vCPUs (AMD EPYC).", "Together these used 11 vCPU-hours."]}}